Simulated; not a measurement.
{"formula": "RaMg2Sb2", "space_group": "P-3m1", "property": "orbital make-up of the electronic states", "method": {"name": "r²SCAN+rVV10, with Löwdin's projections of the states", "program": "our DFT code", "known_error": "In our tests on 61 crystals, our DFT code and VASP agreed within 0.05 eV on a centre and 1 point on a share nine times in ten, but another choice of orbitals often changes a share by 10 to 60% of itself, and typically moves a centre by 0.1 eV, or by 0.3 for an early metal's d and 0.7 for a metal's p."}, "notes": ["Our DFT code projects the states on free atoms' orbitals, made orthogonal by Löwdin's method, and our own script averages over energy, so counts and shares are approximate.", "A shell's centre is the mean energy of the middle 80% of its filled states, over all its element's atoms, and its marks are the means around their 10% and 90% points. Its count includes its share of the bonds, so a formally empty shell has one too.", "Energies are from the valence-band top, and states are counted down to −17 eV. A shell may have gaps between its marks, so its centre is a mean and needn't be a level. Weight in a distant band can pull a mark far out, and the centre too.", "The shares of the highest filled and the lowest empty state are means over any states that are degenerate with them. Those within 0.3 eV can differ, since a flatter band nearby can outweigh that state.", "The rest of the states lies in shells that aren't named, such as most elements' outer s, or in no orbital, as between the atoms. Most metals' empty p shells aren't projected on, so their neighbours' counts and shares take in part of that weight.", "The empty d shell of Ra is projected on for the shares, and not for the counts.", "The d shell of Ra is wide enough to take in part of the neighbours' states, so its weight in the filled states can be too high.", "These states are calculated without spin–orbit coupling, which would split Sb 5p.", "The remaining notes are on the crystal's structure and ground state.", "Nearly all the compounds of Ra from which the hull is built are copies of like elements' compounds, so a missing competing phase is likelier than usual.", "The gap in r²SCAN+rVV10 is typically 20 to 30% too narrow, by our tests.", "With spin–orbit coupling a gap in r²SCAN+rVV10 is usually too narrow, so it needn't be nearer the real one than the gap without."], "structure": {"cell": {"a": 4.805, "c": 8.36}, "sites": [["Ra", "1a", 0, 0, 0], ["Mg", "2d", "1/3", "2/3", 0.3791], ["Sb", "2d", "1/3", "2/3", 0.725]], "relaxed_in": "r²SCAN+rVV10", "starting_structure": "a calculated one, made by putting other elements into a structure from the Materials Project or the Crystallography Open Database, with its cell estimated from like compounds, by learned potentials and a fit to DFT's volumes"}, "values": {"filled_shells": {"Sb 5s": {"electrons_per_atom": 1.8, "centre_eV": -8.47, "lower_mark_eV": -9.2, "upper_mark_eV": -7.0}, "Sb 5p": {"electrons_per_atom": 5.0, "centre_eV": -1.6, "lower_mark_eV": -3.2, "upper_mark_eV": -0.6}}, "shares_within_0.3_eV_of_the_valence_band_top_percent": {"Sb 5p": 91, "Ra 6d": 5, "the rest": 4}, "shares_within_0.3_eV_of_the_conduction_band_bottom_percent": {"Ra 6d": 68, "Sb 5p": 10, "Sb 5s": 1, "the rest": 21}, "shares_of_the_highest_filled_state_percent": {"Sb 5p": 97, "the rest": 3}, "shares_of_the_lowest_empty_state_percent": {"Ra 6d": 66, "Sb 5p": 9, "Sb 5s": 2, "the rest": 22}}, "ground_state": {"method": "r²SCAN+rVV10", "program": "our DFT code", "energy_above_hull_meV_per_atom": 0, "magnetic_order": "none"}, "run_times": {"this_property": ["Our DFT code, r²SCAN+rVV10 single point with density of states, 2 runs (5 atoms, 108 k-points, 1,183-point k-mesh for the density of states): 6 to 11 s each on 16 vCPUs.", "Of these, the runs added for the analysis of the shells (methods run: r²SCAN+rVV10) used 96 vCPU-seconds.", "Of these, the runs added for the analysis of the band edges (methods run: r²SCAN+rVV10) used 2.9 vCPU-minutes.", "A calculation may also rest on runs that weren't added for it."]}}